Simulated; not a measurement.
{"material": "amorphous W₈₀Mo₂₀", "nominal_atomic_percent": {"Mo": 20.0, "W": 80.0}, "how_its_cells_were_made": "The learned potential PET-MAD-S 1.6 cooled 6 melts of about 100 atoms (starting temperature 2900 to 3300 K) at 25 to 230 K/ps, with its pressure corrected to DFT's, to 45% of their starting temperature, and then to 300 K in a few ps. VASP, in r²SCAN at one k-point, without spin, then relaxed each glass's atoms and volume at 0 K. So fast a quench leaves more disorder than a real glass has, and the composition may really crystallise or unmix.", "remarks": ["Some of these results are doubtful; see the notes after them."], "cells": 5, "density": {"method": "The volume that VASP's r²SCAN gave after the learned potential's quench.", "known_error": "Against 31 measured amorphous metals it was 3% high on average, and its root-mean-square error in a change was 9%.", "g_per_cm3": 16.8}, "resistivity": {"method": "Calculated by the Kubo–Greenwood formula, in r²SCAN without spin, by our plane-wave PAW DFT code, at 500 eV on a shifted 3×3×3 mesh. The formula's delta function is broadened to a half-width of 0.1 eV at 1/e of its height. The cells' conductivities are averaged over the axes and then over the cells. The structure is VASP's relaxed one, with no thermal motion, so the temperature enters only by the Fermi function. Spin–orbit coupling, localisation beyond the cell, and a real sample's impurities, voids and surfaces are left out.", "known_error": "It narrowly missed our bar on 93 measured amorphous metals with under 40% of Mn, Fe and Co. It was about 10% low on average, and the root-mean-square error of the logarithm was 26% (32% among films), against 53% for one constant. By a split made afterwards, the 71 that are based on transition metals give 21% against 28%, with 83% of clearly different pairs in the right order, where our bar is 85%. All ten that measure over 300 µΩ cm came out at 0.4 to 0.7 of that. Only one of the 93 held nitrogen, and none was a boride or phosphide of an early transition metal.", "numerical_tests": "In tests on other cells, a 4×4×4 mesh moved seven resistivities by −2 to +7%. In PBEsol, 200 atoms moved three glasses' by about 1%, and raised a better conductor's by 19%. Our own sum on VASP's matrix elements agreed within 3% in three cells, in r²SCAN and PBEsol.", "cautions": ["Some of these results are doubtful; see the notes after them."], "at_300_k_microohm_cm": 130.0, "its_standard_error_over_the_cells": 2.0, "by_cell_microohm_cm": {"1": 134.0, "2": 128.0, "3": 133.0, "4": 129.0, "5": 125.0}, "at_other_broadenings_microohm_cm": {"0.05 eV": 134.0, "0.2 eV": 124.0, "0.4 eV": 119.0}, "notes_on_the_results": {"cautions": ["In cells 2, 3, 4 and 5, Bragg reflections are stronger than in most of our glasses, and such partial order can lower the resistivity.", "In cells 1, 2, 3 and 5, the program found no broadening at which the conductivity is level at 300 K.", "Among the checked alloys that were calculated at 100 to 200 µΩ cm, one constant did as well as this method (22%), so a small difference from another such alloy may not be real."]}}, "thermal_conductivity": {"method": "The electrons' part is from the same Kubo–Greenwood sums, in r²SCAN without spin, by our plane-wave PAW DFT code. The vibrations' part is by the harmonic theory of Allen and Feldman, in r²SCAN without spin, by our plane-wave PAW DFT code. That relaxed the atoms of cells 1 and 2 again, and found the force constants by perturbation theory, at 500 eV and Γ with the levels smeared by 0.2 eV. They were interpolated to 4×4×4 wavevectors, and the theory's delta function was given a standard deviation of 0.46 to 0.47 meV. The structure is frozen at every temperature. Anharmonicity and the long free paths of sound waves are left out.", "known_error": "It failed our check on 17 totals from laboratories, with a root-mean-square error of the logarithm of 44%, against 42% for a guess from one resistivity for all. Without one paper's three Fe–Sn films, whose values are indirect, those are 27 and 39%. By a split made afterwards, the seven non-magnetic ones, all bulk glasses of Zr or Pd, give 9 and 15%, but are too few to judge by. The electrons' part has the resistivity's error. In five non-magnetic glasses the vibrations' part was 0.4 to 0.8 of what the measured total leaves after the Wiedemann–Franz law. Only room temperature was compared.", "total_at_300_k_w_per_m_k": 6.36, "electrons_part_at_300_k_w_per_m_k": 5.74, "their_lorenz_number_v2_per_k2": 2.48e-08, "vibrations_part_at_300_k_w_per_m_k": 0.62, "total_by_temperature_w_per_m_k": {"100 K": 2.38, "150 K": 3.39, "200 K": 4.37, "250 K": 5.36, "300 K": 6.36, "400 K": 8.39, "500 K": 10.5, "600 K": 12.6}}, "thermopower": {"method": "The same Kubo–Greenwood sums, in r²SCAN without spin, by our plane-wave PAW DFT code.", "known_error": "It isn't converged in the mesh or the broadening, and halving or doubling that flipped its sign in about a third of 270 alloys. In three papers' nine glasses, eight of them based on Ca or Ga, its sign was right, and its root-mean-square error was 4 µV/K, against 6 for guessing zero. It didn't follow their changes with composition.", "at_300_k_microvolt_per_k": 1.5, "its_standard_error_over_the_cells": 0.9, "at_other_broadenings_microvolt_per_k": {"0.05 eV": -0.1, "0.2 eV": 0.7}}, "density_of_states": {"method": "Our sums over the same levels, in r²SCAN without spin, by our plane-wave PAW DFT code, each broadened by exp(−x²/s²) with s = 0.15 eV, and counting both spins.", "known_error": "It wasn't checked against measurements. A measured Sommerfeld coefficient is larger than the bare one, by the electrons' coupling to vibrations and spins.", "at_the_fermi_level_per_ev_and_atom": 0.7, "bare_sommerfeld_coefficient_mj_per_k2_and_mole_of_atoms": 1.6, "by_depth_below_the_fermi_level_per_ev_and_atom": {"0.5 eV": 0.81, "1 eV": 0.93, "1.5 eV": 1.02, "2 eV": 1.15, "2.5 eV": 1.3, "3 eV": 1.36, "3.5 eV": 1.13, "4 eV": 0.69, "4.5 eV": 0.73, "5 eV": 0.86, "5.5 eV": 0.81, "6 eV": 0.31, "6.5 eV": 0.14, "7 eV": 0.14, "7.5 eV": 0.08, "8 eV": 0.07}}, "thermodynamics": {"method": "Our harmonic sums over the modes of cells 1 and 2, in r²SCAN without spin, by our plane-wave PAW DFT code, at constant volume and with no part for electrons or spins.", "known_error": "They weren't checked against measurements. They leave out anharmonicity, expansion, the glass transition and the configurational entropy.", "heat_capacity_j_per_g_k": {"100 K": 0.105, "150 K": 0.126, "200 K": 0.136, "250 K": 0.141, "300 K": 0.143, "400 K": 0.146, "500 K": 0.148, "600 K": 0.148}, "vibrational_entropy_at_300_k_j_per_k_and_mole_of_atoms": 36.8, "zero_point_energy_mev_per_atom": 26.9}, "notes_on_the_results": {"remarks": ["3 of the 6 melts showed Bragg peaks at first, and ended amorphous only when cooled again, faster.", "1 of the 6 melts ended with crystallites or stacked layers, and is left out."]}, "run_times": ["r²SCAN ground state and Kubo–Greenwood sums in our DFT code, 5 runs (100 atoms): 301 to 413 s each on 16 vCPUs (AMD EPYC).", "r²SCAN relaxation, perturbation theory and Allen–Feldman sums in our DFT code, 2 runs (100 atoms): 863 to 935 s each on 16 vCPUs (AMD EPYC)."]}